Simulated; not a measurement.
{"formula": "BaNiP2O7", "space_group": "P-1", "property": "dielectric response", "method": {"name": "r²SCAN+U (U = 2.4 eV on Ni) finite displacements for the vibrations and the Born charges, by forces and Berry phases, and HSE06 perturbation theory for the electronic permittivity, at 0 K, in its magnetic order", "program": "dft", "known_error": "In our tests of this method on magnetic insulators in which HSE06 gave a value, most of them with a U, the electronic permittivity was typically 5% from the measured one (12 crystals, whose mean errors reached 10%), and the static one typically 7% (15, many measured at room temperature, whose mean errors reached 21%)."}, "notes": ["Perturbation theory here doesn't take r²SCAN with spin, so the electronic permittivity is HSE06's, on the same structure.", "The indices and the reflectance, at normal incidence, hold well below the gap and above the vibrations, and the polarisability is by Clausius and Mossotti's relation. A single permittivity is a mean over directions, and the single index and the reflectance follow from the mean electronic permittivity. The principal indices are listed lowest first, and the birefringence is their spread.", "Tensors have x along a and y in the plane of a and b, and a Born tensor is that of the atom at its site's listed position, with a row for each direction of the field. An element's sites are numbered in the structure's order.", "The listed frequencies are harmonic, at Γ and transverse, with each degenerate set given once. Stability away from Γ wasn't calculated.", "The remaining notes are on the crystal's structure and ground state.", "In our tests on oxides of divalent Mn or Ni, the gap in r²SCAN with a U was mostly too narrow, by up to 1.8 eV.", "r²SCAN+U can choose the wrong magnetic order, or give one to a crystal that really has none."], "structure": {"cell": {"a": 5.296, "b": 7.297, "c": 7.599, "alpha": 101.94, "beta": 91.8, "gamma": 95.33}, "sites": [["Ba", "2i", 0.1927, 0.2777, 0.4332], ["Ni", "2i", 0.1786, 0.1244, 0.9021], ["P", "2i", 0.2953, 0.6941, 0.9], ["P", "2i", 0.3128, 0.7706, 0.2843], ["O", "2i", 0.0902, 0.8923, 0.2979], ["O", "2i", 0.1077, 0.8483, 0.9108], ["O", "2i", 0.2093, 0.5266, 0.7554], ["O", "2i", 0.2748, 0.6286, 0.0898], ["O", "2i", 0.3028, 0.652, 0.4251], ["O", "2i", 0.4321, 0.2217, 0.1076], ["O", "2i", 0.4307, 0.114, 0.7088]], "relaxed_in": "r²SCAN+U (U = 2.4 eV on Ni)", "starting_structure": "a calculated one from the Materials Project"}, "values": {"static_permittivity": 7.8, "electronic_permittivity": 2.83, "ionic_permittivity": 4.97, "refractive_index": 1.68, "principal_refractive_indices": [1.652, 1.689, 1.708], "birefringence": 0.056, "reflectance_below_the_gap": 0.065, "electronic_polarisability_Å3_per_formula_unit": 12.9, "static_permittivity_tensor": [[8.54, -0.76, 0.12], [-0.76, 7.51, -0.74], [0.12, -0.74, 7.36]], "electronic_permittivity_tensor": [[2.91, 0, 0.02], [0, 2.73, -0.01], [0.02, -0.01, 2.86]], "born_charges_e": [{"site": "Ba", "mean": 2.81, "tensor": [[2.61, -0.01, 0.01], [0.03, 2.72, 0.18], [0.02, 0.03, 3.09]]}, {"site": "Ni", "mean": 2.12, "tensor": [[2.58, 0.09, 0.07], [0.14, 1.8, -0.19], [0.02, -0.09, 1.98]]}, {"site": "P1", "mean": 3.5, "tensor": [[3.74, -0.11, 0.01], [-0.23, 3.28, 0.32], [0.11, 0.11, 3.48]]}, {"site": "P2", "mean": 3.45, "tensor": [[3.79, -0.04, -0.02], [-0.16, 3.06, -0.45], [-0.02, -0.12, 3.51]]}, {"site": "O1", "mean": -1.74, "tensor": [[-2.2, 0.49, -0.14], [0.47, -1.63, 0.07], [-0.09, -0.03, -1.4]]}, {"site": "O2", "mean": -1.75, "tensor": [[-1.98, 0.59, 0.18], [0.59, -1.96, -0.07], [0.09, -0.03, -1.31]]}, {"site": "O3", "mean": -1.64, "tensor": [[-1.28, -0.03, -0.18], [-0.05, -1.73, -0.64], [-0.23, -0.63, -1.92]]}, {"site": "O4", "mean": -1.71, "tensor": [[-1.06, 0, 0.04], [0.03, -1.21, 0.13], [0.02, 0.02, -2.85]]}, {"site": "O5", "mean": -1.73, "tensor": [[-1.62, -0.04, -0.03], [-0.03, -1.88, 0.54], [-0.01, 0.67, -1.69]]}, {"site": "O6", "mean": -1.66, "tensor": [[-2.35, -0.48, -0.11], [-0.39, -1.14, -0.1], [-0.05, -0.05, -1.48]]}, {"site": "O7", "mean": -1.65, "tensor": [[-2.23, -0.46, 0.17], [-0.39, -1.3, 0.2], [0.13, 0.12, -1.41]]}], "infrared_active_frequencies_cm-1": [76, 97, 134, 143, 152, 169, 203, 211, 221, 256, 285, 301, 352, 358, 379, 466, 489, 500, 537, 563, 578, 618, 752, 903, 958, 998, 1051, 1066, 1138, 1204], "permittivity_that_each_adds": [0.89, 0.72, 0.39, 0.26, 0.49, 0.14, 0.1, 0.41, 0.1, 0.13, 0.05, 0.3, 0.02, 0.0, 0.01, 0.01, 0.05, 0.02, 0.03, 0.18, 0.1, 0.0, 0.04, 0.1, 0.09, 0.04, 0.01, 0.14, 0.07, 0.07], "other_optical_frequencies_cm-1": [68, 75, 104, 114, 121, 140, 148, 164, 180, 186, 210, 218, 251, 286, 306, 337, 352, 383, 467, 491, 497, 530, 569, 586, 620, 772, 904, 971, 1021, 1048, 1069, 1136, 1216], "highest_polar_longitudinal_frequency_cm-1": 1259}, "ground_state": {"method": "r²SCAN+U", "program": "dft", "energy_above_hull_meV_per_atom": 0, "magnetic_order": "antiferromagnetic"}, "notes_on_the_results": {"notes": ["Of the 4.97 that the ions add to the mean permittivity, 0.89 comes from the vibration at 76 cm⁻¹ (kinetic energy 44% Ba, 33% O and 14% Ni), 0.72 from that at 97 cm⁻¹ (55% Ba, 23% O and 12% Ni) and 0.49 from that at 152 cm⁻¹ (51% O, 29% Ba and 15% Ni). The polar vibrations' mean frequency, weighted by what each adds and taken over inverse squares, is 126 cm⁻¹.", "The lowest optical vibration's kinetic energy is 67% Ba and 16% O, and the highest one's 56% O and 44% P.", "The structure's symmetry forbids piezoelectricity.", "For comparison, the crystal was relaxed again and calculated wholly in PBEsol, with a U of 6.2 eV on Ni. Its volume there is 0.6% smaller. Its gap on the k-mesh is then 3.75 eV. That gives a mean electronic permittivity of 3.11 and a static one of 8.50, with the lowest vibration at 68 cm⁻¹. That relaxation, and any run in PBEsol with phonons or Berry phases, count in this record's times, but not in its values."]}, "run_times": {"this_property": ["r²SCAN+U finite-difference Γ-point phonons with their ground state (44 atoms, 18 k-points, spin-polarised): 16 min on 16 vCPUs (AMD EPYC).", "r²SCAN+U single point with Berry-phase polarisation, 67 runs (44 atoms, 3×3×3 k-mesh, spin-polarised): 24 s to 1.7 min each on 16 vCPUs, summing to 46 min.", "HSE06 single point (44 atoms, 8 k-points, spin-polarised): 80 s on 16 vCPUs (Intel Xeon).", "HSE06 DFPT permittivity and Born charges with their ground state (44 atoms, 8 k-points, further k-points of its own for the field's response, spin-polarised): 13 min on 32 vCPUs (Intel Xeon).", "PBEsol+U single point, 2 runs (44 atoms, spin-polarised): 16 s (18 k-points) and 39 s (80 k-points) on 16 vCPUs (AMD EPYC).", "PBEsol+U relaxation (44 atoms, 18 k-points, spin-polarised, 7 steps): 40 s on 16 vCPUs (AMD EPYC).", "PBEsol+U single point with band energies, 2 runs (44 atoms, 80 k-points, spin-polarised): 58 s (bands at 23 k-points) and 77 s (bands at 76 k-points) on 16 vCPUs (AMD EPYC).", "PBEsol+U DFPT Γ-point phonons, permittivity and Born charges with their ground state (44 atoms, 18 k-points, further k-points of its own for the field's response, spin-polarised): 5.2 min on 16 vCPUs (Intel Xeon).", "Together these used 26 vCPU-hours."]}}